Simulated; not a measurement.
{"formula": "Sn", "space_group": "Fd-3m", "property": "a first look at the phonon spectrum and its stability", "method": {"name": "harmonic phonons in a learned potential, starting from the crystal as relaxed in r²SCAN", "program": "the learned potential PET-MAD", "settings": {"potential": "PET-MAD"}, "run_in": "PET-MAD", "by_quantity": ["standard entropy: PET-MAD, harmonic, on a structure that the potential relaxed and DFT didn't, at 298 K", "heat capacity: PET-MAD, harmonic, at constant volume, on a structure that the potential relaxed and DFT didn't, at 298 K", "highest phonon at Γ without LO–TO splitting: PET-MAD, harmonic, on a structure that the potential relaxed and DFT didn't"], "in_general": "The potential, and not DFT, relaxes the crystal. Force constants come from moving each atom in a supercell. A potential has no electric fields or spins, so the LO–TO splitting is missing. In PET-MAD, 14 of 217 non-magnetic crystals known at room temperature have imaginary modes, and nine in ten of the stable ones' entropies lie within 8% of measured ones (CRC Handbook; Robie and Hemingway, 1995). The potential gives the forces, and no DFT is run. Our own scripts relax the crystal, and find the force constants and frequencies at the calculated wavevectors. phonopy interpolates, and the scripts sum over its modes."}, "notes": ["Dispersion: every mode's frequency in cm⁻¹ along three lines from Γ, in the reciprocal axes of the conventional cell, up to the wave that doubles the primitive cell. A point with * is interpolated."], "values": {"has_no_imaginary_phonon_by_a_learned_potential": true, "lowest_optical_phonon_at_Γ_(negative_if_imaginary)_by_a_learned_potential_in_cm⁻¹": 180, "highest_phonon_at_Γ_without_the_LO_shift_by_a_learned_potential_in_cm⁻¹": 180, "lowest_phonon_among_the_waves_that_double_the_cell_(negative_if_imaginary)_by_a_learned_potential_in_cm⁻¹": 37, "most_imaginary_phonon_(negative_or_0_if_there_is_none)_by_a_learned_potential_in_cm⁻¹": 0, "top_of_the_phonon_spectrum_by_a_learned_potential_in_cm⁻¹": 182, "mean_phonon_frequency_by_a_learned_potential_in_cm⁻¹": 120, "ratio_of_the_lowest_phonon_gap's_upper_edge_to_its_lower_(1_if_there_is_no_gap)_by_a_learned_potential": 1, "zero-point_energy_by_a_learned_potential_in_meV_per_atom": 22.3, "vibrational_entropy_at_298_K_by_a_learned_potential_in_J/(K·mol_of_atoms)": 43.0, "harmonic_heat_capacity_at_298_K_by_a_learned_potential_in_J/(K·mol_of_atoms)": 24.1}, "structure": {"origin_choice": 2, "cell": {"a": 6.566}, "sites": [["Sn", "8a", 0.125, 0.125, 0.125]], "relaxed_in": "r²SCAN", "starting_structure": "a measured one from the Crystallography Open Database"}, "notes_on_the_results": {"notes": ["Harmonic phonons in the learned potential PET-MAD, which learned r²SCAN, from moving each atom in a supercell at least 22 Å across. The potential itself relaxed the crystal, to 35.58 Å³ per atom, and every value here is for that structure, which DFT didn't relax.", "Stability: no mode is imaginary at the wavevectors that were calculated, and the interpolation finds none between them, though it can miss a weak instability to a uniform strain.", "At Γ the optical modes are at 180 (×3) cm⁻¹. The whole spectrum's top is 182 cm⁻¹.", "On the zone's boundary, where a wave doubles the cell, the lowest mode at each point is 37 cm⁻¹ at L and 46 cm⁻¹ at X. The softest moves the atoms mostly across the wavevector.", "The spectrum has no gap wider than 6 cm⁻¹.", "The mean frequency is 120 cm⁻¹. At 298 K the root-mean-square displacement along one axis is 0.117 Å.", "The zero-point energy is 22.3 meV per atom, and the vibrational free energy, with it, is −53 meV per atom at 298 K, −218 at 600 K and −496 at 1000 K. At 298 K the entropy is 43.0 and the heat capacity at constant volume 24.1 J/(K·mol of atoms), which is 97% of 3R. These leave out anharmonicity, thermal expansion and any part of the electrons or spins.", "Along (ζ, 0, 0), ζ = 0: 0 (×3), 180 (×3); ζ = 1/4*: 26 (×2), 40, 178, 178 (×2); ζ = 1/2: 41 (×2), 81, 174, 178 (×2); ζ = 3/4*: 45 (×2), 118, 165, 179 (×2); ζ = 1: 46 (×2), 147 (×2), 180 (×2).", "Along (ζ, ζ, 0), ζ = 0: as above; ζ = 1/4: 25, 36, 60, 173, 179, 179; ζ = 1/2: 42, 59, 104, 157, 179, 182; ζ = 3/4: 47, 61, 132, 141, 180, 182; ζ = 1: 46 (×2), 147 (×2), 180 (×2).", "Along (ζ, ζ, ζ), ζ = 0: as above; ζ = 1/8*: 18 (×2), 39, 177, 179 (×2); ζ = 1/4*: 29 (×2), 79, 174, 179 (×2); ζ = 3/8*: 35 (×2), 116, 168, 179 (×2); ζ = 1/2: 37 (×2), 137, 159, 180 (×2)."]}, "run_times": {"this_calculation": ["The learned potential PET-MAD, relaxation, and finite-displacement phonons in a supercell (256 atoms, 12 displacements): 30 s on 4 vCPUs (AMD EPYC).", "phonopy, phonon spectrum and thermal properties from given force constants (2 atoms): 2 s on 4 vCPUs (AMD EPYC).", "phonopy, phonon dispersion from given force constants (2 atoms): 2 s on 4 vCPUs (AMD EPYC).", "Together these used 2.3 vCPU-minutes."]}}